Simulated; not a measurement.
{"formula": "Sn(SO3)2", "space_group": "P2_1/c", "property": "point defect", "of": {"defect": "interstitial Cu"}, "method": {"name": "HSE06 supercell at one k-point, with the atoms held where r²SCAN left them after a search in PBEsol, and corrected for its size", "program": "VASP 6.6.1, with our DFT code for the band gap and the permittivities, and pydefect 0.10.1 for the correction"}, "notes": ["Charges from +3 to −1 were calculated, in a supercell of 72 atoms whose images lie 10.0 Å apart. There, at one mean-value k-point, away from Γ, VASP relaxed 14 defect structures with PBEsol, and then, with r²SCAN, the best at each charge that the defect held. A relaxation stops, often at its first step in the second functional, once it is predicted to gain under 4 meV more in the first or 8 meV in the second, and that gain is counted. One that runs out of steps may have up to 50 meV left. The size correction (after Kumagai and Oba) uses a static permittivity of 5.1 to 9.1 by axis.", "Each charge's spin was chosen at a k-point that splits degenerate levels, and in PBEsol unless another came close there, so a higher one may be the true one. Only its likeliest places were calculated, so a lower one may have been missed. Only the nearest neighbours are listed, so longer bonds may be left out.", "The remaining notes are on the crystal's structure and ground state.", "The gap in r²SCAN is typically 20 to 30% too narrow, by our tests."], "caution": "Some of these results are doubtful; see the notes after them.", "structure": {"cell": {"a": 4.734, "b": 8.421, "c": 7.083, "beta": 114}, "sites": [["Sn", "2a", 0, 0, 0], ["S", "4e", 0.3432, 0.1589, 0.7092], ["O", "4e", 0.0859, 0.0769, 0.7522], ["O", "4e", 0.2746, 0.1619, 0.2107], ["O", "4e", 0.3693, 0.6511, 0.581]], "relaxed_in": "r²SCAN", "starting_structure": "a guess, made by putting other elements into another crystal's structure, and relaxing or resizing it with learned potentials"}, "values": {"host_band_gap_eV": 4.38, "stable_charges": [2, 1, -1], "transition_levels": [{"charges": "+2/+1", "above_valence_band_eV": 0.96, "below_conduction_band_eV": 3.42}, {"charges": "+1/-1", "above_valence_band_eV": 3.32, "below_conduction_band_eV": 1.05}]}, "ground_state": {"method": "r²SCAN", "program": "our DFT code", "energy_above_hull_meV_per_atom": 53, "magnetic_order": "none"}, "notes_on_the_results": {"notes": ["VASP then ran HSE06 on five of the defect's structures and on the perfect cell, with the atoms held. Those are the states that were stable in r²SCAN or might become so, with any other spin that lay lowest in PBEsol but that neither of the two could hold, and the hybrid hasn't tested any other charge. The valence-band top is the perfect cell's highest level, moved by r²SCAN's step from its k-point to the true top, and the gap of 4.4 eV is HSE06's by our DFT code. These values leave out spin–orbit coupling, which hardly changes the ground state's gap.", "As the Fermi level rises through the gap, the defect's charge goes from +2 to +1, then −1. (+2/+1) lies 0.96 eV above the valence-band top and 3.42 eV below the conduction-band bottom. (+1/−1) lies 3.32 eV above the valence-band top and 1.05 eV below the conduction-band bottom. It takes more than one electron at once (negative U), and there the charge 0 lies 0.34 eV higher.", "Counting from the valence-band top, the study from r²SCAN's energies, in the same gap, has (+2/+1) at 1.06 eV; (+1/0) at 2.97 eV; (0/−1) unsettled at 3.57 eV. That study's energy at a charge of 0 isn't plain r²SCAN's, whose self-interaction tends to spread a carrier. The trapped electron's energy is taken from its orbital, as calculated in the same structure without that carrier. Not all of that study's levels are settled.", "At a charge of +1, it has 3 O at 2.24 to 2.45 Å and 2 S at 2.27 to 2.33 Å. At a charge of +2, with one unpaired electron and 65% of the atoms' spin on one Cu, it has 2 O at 2.06 Å and 2 S at 2.35 Å. At a charge of −1, it has 2 O at 1.96 to 2.24 Å and 1 S at 2.08 Å, and 2 O atoms have moved 0.9 to 1.2 Å away from it.", "With self-interaction taken out, the study in r²SCAN traps an electron 1.41 eV from the conduction-band bottom, at a charge of 0. Methods can differ by half an eV or more on such a carrier, even on one structure.", "At a charge of −1 at least one starting structure didn't settle, or rearranged the whole cell, and is left out. Where Cu has a partly filled d or f shell, its levels are less sure, since its structures and spins come from semilocal functionals, and a hybrid too can misplace such a shell.", "In the study in r²SCAN, the last hole at a charge of +2 is bound hardly more deeply, if at all, than one that traps itself in the perfect crystal, which gains 1.05 eV with its self-interaction avoided. So it may belong or pass to the host, and that charge may not be stable. HSE06 often makes so wide a gap too narrow, by a few tenths of an eV or, in the widest, by over 2 eV, so levels may lie further from one edge or both than is given, and one just inside the true gap may be missed."], "on_the_method": {"known_error": "This sort of defect wasn't checked systematically, but donors' levels deeper than 0.1 eV were 0.3 eV from measured ones on average, and anion vacancies' 0.5 eV."}}, "run_times": {"this_property": ["Our DFT code, r²SCAN single point (18 atoms, 40 k-points): 17 s on 4 vCPUs (Intel Xeon).", "Our DFT code, HSE06 single point with band energies (18 atoms, 24 k-points, bands at 2 k-points): 40 s on 16 vCPUs (AMD EPYC).", "Our DFT code, r²SCAN single point with band energies (18 atoms, 72 k-points, bands at 4 k-points): 32 s on 4 vCPUs (Intel Xeon).", "Our DFT code, r²SCAN DFPT Γ-point phonons, permittivity and Born charges with their ground state (18 atoms, 40 k-points, further k-points of its own for the field's response): 29 s on 16 vCPUs (AMD EPYC).", "pydefect, finite-size charge corrections, 27 runs: 2 to 4 s each on 4 vCPUs (AMD EPYC), summing to 74 s.", "Its runs, timed or not, include those on the perfect crystal, and the semilocal search for the defect's structures."]}}